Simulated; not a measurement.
{"formula": "Pd3SbO8", "space_group": "R-3m", "property": "magnetic ground state among collinear orders", "method": {"name": "r²SCAN", "program": "dft", "known_error": "On oxides and halides that come out as metals without a U in our tests, it told rightly whether a magnet has a net moment or is an antiferromagnet in 25 of 44, and gave moments to 32 of 38 that have no magnetic order. Its competing phases and elements may have used any of our builds. Put on one zero, their energies agreed within 0.13 meV per atom in nine of ten, but about one magnetic run in fifty ended in another state."}, "notes": ["The moments are spins alone, and a site's is that within a sphere whose radius is about 0.4 of its atom's shortest bond.", "A label such as O2 counts that element's sites, in the structure's order.", "The values with spin–orbit coupling rest on a further run, with no atom moved and the spins started along c. All the others leave it out.", "The polarisation is averaged over about 0.1 eV.", "Without a U, r²SCAN can turn an insulating oxide or halide with moments into a metal.", "r²SCAN can give a metal moments that are too large, or that the real one lacks, and can choose the wrong order."], "caution": "Some of these results are doubtful; see the notes after them.", "structure": {"cell": {"a": 6.105, "c": 15.142}, "sites": [["Pd", "9d", 0.5, 0, 0.5], ["Sb", "3a", 0, 0, 0], ["O", "6c", 0, 0, 0.2293], ["O", "18h", 0.146, 0.854, 0.0856]], "relaxed_in": "r²SCAN", "starting_structure": "a calculated one, made by putting other elements into a structure from the Materials Project or the Crystallography Open Database and relaxing it with the learned potential PET-OMat"}, "values": {"magnetic_order": "ferromagnetic", "kind_of_order_is_decided_in_this_method": false, "net_moment_μB_per_formula_unit": 0.81, "magnetisation_T": 0.058, "site_moments_μB": {"Pd": 0.15, "O2": 0.05}, "spin_polarisation_at_fermi_level_percent": 40, "with_spin_orbit": {"net_spin_moment_μB_per_formula_unit": 0.7}, "without_it_on_the_same_k_points": {"net_spin_moment_μB_per_formula_unit": 0.7}, "list_of_orders": [{"order": "parallel spins (0.1 μB on Pd)", "energy_meV_per_magnetic_atom": -3.9}, {"order": "no moments", "energy_meV_per_magnetic_atom": 0}]}, "ground_state": {"method": "r²SCAN", "program": "dft", "energy_above_hull_meV_per_atom": 109}, "notes_on_the_results": {"notes": ["By their coarse meshes of k-points, the list's energies can be several meV off.", "The magnetic order is undecided, since the lowest states are too close to rank with confidence. One of them has no moments, and the values are for another.", "No state is clearly lower than this one, of those found from seven collinear starts. The list's distances and energies, per Pd, are from rougher runs with fewer k-points, on the structure relaxed from parallel spins. With the full k-points, and relaxed only where that promised a gain, the best other state lies 2.1 meV per Pd higher. One rougher run, whose opposed spins are slight within the atomic spheres, ended level with parallel spins, and isn't counted among the other states.", "The ground state's Fermi level lies about 0.6 eV above a gap of about 1.2 eV, with 1 electron between them for every 12 atoms. It isn't a half-metal: the minority spin has a gap of 1.61 eV, but the Fermi level lies 0.17 eV above it."]}}